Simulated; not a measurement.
{"formula": "La2Pt2In", "space_group": "Cmmm", "property": "electric field gradients and quadrupole couplings", "method": {"name": "r²SCAN", "program": "dft", "known_error": "These runs use's own PAW data, which differ from the ground state's."}, "notes": ["The gradients are for atoms at rest. Vzz is the tensor's principal value of largest size. A coupling is the size of eQVzz/h, for the isotope's tabulated quadrupole moment Q (Stone, IAEA, INDC(NDS)-0833, 2021).", "Spin–orbit coupling is left out, which can move the gradients at and beside Pt and In. In our tests it moved some heavy elements' by next to nothing, and Bi's in Bi₂Se₃ by over half.", "We haven't compared a gradient at Pt with measurement, so the known error doesn't cover it."], "caution": "Some of these results are doubtful; see the notes after them.", "structure": {"cell": {"a": 4.264, "b": 15.328, "c": 3.909}, "sites": [["La", "4i", 0, 0.1366, 0], ["Pt", "4j", 0, 0.3141, 0.5], ["In", "2c", 0.5, 0, 0.5]], "relaxed_in": "r²SCAN", "starting_structure": "a calculated one from the Alexandria database"}, "values": {"sites": {"La": {"Vzz_1e21_V_per_m2": 3.78, "asymmetry": 0.92, "isotope": "139La", "quadrupole_coupling_size_MHz": 18.8, "highest_NQR_line_MHz": 3.67}, "Pt": {"Vzz_1e21_V_per_m2": 37.4, "asymmetry": 0.97}, "In": {"Vzz_1e21_V_per_m2": -13.4, "asymmetry": 0.37, "isotope": "115In", "quadrupole_coupling_size_MHz": 250, "highest_NQR_line_MHz": 41.2}}}, "ground_state": {"method": "r²SCAN", "program": "dft", "energy_above_hull_meV_per_atom": 36, "magnetic_order": "none"}, "notes_on_the_results": {"notes": ["By Löwdin's projections in the DFT code, Pt's d orbitals hold 9.03 electrons, and dxy + dx²−y² − (dxz + dyz)/2 − dz² is −0.01, with z along the axis of Vzz. These counts move charge from anions to cations, so they compare only between sites with like neighbours, and to about 0.03 electron. A positive imbalance makes Vzz more positive, but uneven p orbitals, which aren't counted, often outweigh it.", "The gradient at Pt is what is left of large parts that cancel.", "At La and In, a coarser mesh of k-points may change the gradient by up to a quarter, or by 0.04 × 10²¹ V/m² where it is small.", "Where the asymmetry is near 1, Vzz's sign and axis say little.", "The remaining notes are on the crystal's structure and ground state.", "Another structure of this formula, one built by analogy with a form of Ce₂Pt₂In, in space group P4/mbm, lies 26 meV per atom below the crystal."]}, "run_times": {"this_property": ["r²SCAN single point with electric field gradients (5 atoms, 3,234 k-points): 1.7 min on 4 vCPUs (Intel Xeon).", "r²SCAN single point with electric field gradients on a coarser k-mesh as a check (5 atoms, 1,500 k-points): 53 s on 4 vCPUs (Intel Xeon).", "r²SCAN single point (5 atoms, 672 k-points): 33 s on 4 vCPUs (Intel Xeon).", "Together these used 13 vCPU-minutes."]}}